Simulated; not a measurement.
{"formula": "Mg3Pt", "space_group": "P6_3cm", "property": "Bader charges", "method": {"name": "r²SCAN, with Bader's analysis of the density", "program": "our DFT code", "known_error": "In our tests on over 100 crystals, our DFT code's and VASP's mean charges of an element differed by 0.01 e in the median, and by about 0.3 e at most, in perchlorates, where our DFT code's match a calculation with all the electrons."}, "notes": ["A Bader charge is not an oxidation state: in a salt it's usually smaller, and in an alloy it also counts how the atoms share the space.", "Our own script averages the atoms' charges, and gives any maximum of the density on a bond between two like atoms of a non-metal or metalloid to those atoms.", "Electrons between the atoms, as in an electride, count as an atom's unless the density has a maximum there.", "The values leave out spin–orbit coupling."], "values": {"mean_charges_e": {"Mg": 1.48, "Pt": -4.45}, "mean_basin_volumes_Å3": {"Mg": 7.2, "Pt": 53.5}}, "structure": {"cell": {"a": 7.909, "c": 8.322}, "sites": [["Mg", "2a", 0, 0, 0], ["Mg", "4b", "1/3", "2/3", 0.1116], ["Mg", "6c", 0.2832, 0, 0.2388], ["Mg", "6c", 0.3742, 0, 0.8962], ["Pt", "6c", 0.3281, 0, 0.5678]], "relaxed_in": "r²SCAN", "starting_structure": "a calculated one from the Materials Project"}, "ground_state": {"method": "r²SCAN", "program": "our DFT code", "energy_above_hull_meV_per_atom": 0, "magnetic_order": "none"}, "run_times": {"this_property": ["Our DFT code, r²SCAN single point with Bader charges (24 atoms, 294 k-points): 26 s on 16 vCPUs (AMD EPYC)."]}}